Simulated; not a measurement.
{"formula": "K2PdH4", "space_group": "I4/mmm", "property": "lattice thermal conductivity", "of": {"temperature_K": 600}, "method": {"name": "the phonons' Boltzmann equation with three-phonon, four-phonon and isotope scattering, and wave-like tunnelling between branches, on forces from r²SCAN", "program": "The DFT code, phono3py 4.13 and FourPhonon 1.3, with our own scripts for the force constants", "known_error": "In our tests near 300 K, some in PBEsol, crystals that were too anharmonic for this method or had imaginary modes came out at 0.3 to 4 times the measured value."}, "notes": ["The crystal is taken as perfectly ordered, and any mixing of its elements on one kind of site, as in a solid solution, would usually lower the conductivity, and greatly if their masses differ widely.", "Wavevectors q are in the reciprocal axes of the conventional cell.", "The remaining notes are on the crystal's structure and ground state.", "The gap in r²SCAN is typically 20 to 30% too narrow, by our tests."], "caution": "Some of these results are doubtful; see the notes after them.", "structure": {"cell": {"a": 5.833, "c": 7.614}, "sites": [["K", "4d", 0, 0.5, 0.25], ["Pd", "2a", 0, 0, 0], ["H", "8h", 0.1996, 0.1996, 0]], "relaxed_in": "r²SCAN", "starting_structure": "a calculated one from the Materials Project"}, "values": {"conductivity_W_per_m_K": null}, "ground_state": {"method": "r²SCAN", "program": "dft", "energy_above_hull_meV_per_atom": 0, "magnetic_order": "none"}, "notes_on_the_results": {"notes": ["The conductivity isn't settled, since in displacements as large as thermal motion's at 600 K the cubic forces are 33.3% of the harmonic ones, and we trust force constants of the lattice at rest only up to 30%. The fitted force constants give no imaginary phonon.", "The calculation gives its phonons a mean width of 26.2% of their frequencies, counting none as over 100%, which is too wide for the method, whose limit is 8%. That width may be the method's error, since the crystal has stiff bonds, with phonons up to 1880 cm⁻¹, and where such bonds swing, as in a molecular ion, this method can overstate four-phonon scattering. Without four-phonon scattering, whose calculated rates are unsure once they are so high, the mean width would be 4.5%. The solution itself came to 1.88 W/(m K), as a mean over directions. That and the figures below may be far off, and count as no values. In our tests, crystals that were too anharmonic mostly came out at 0.4 to 0.9 times their measured conductivities, but CuI at 4 times. The force constants were fitted to the forces in 98 randomly displaced supercells, with Born charges found by perturbation theory with r²SCAN.", "By direction, the solution came to 2.20 W/(m K) in the plane of a and b, and 1.25 along c.", "The heat capacity is 1.76 MJ/(m³ K). In displacements as large as classical thermal motion's, the cubic forces are 33% of the harmonic ones. The strongest bonds set that figure, which says little of a loosely held atom. Over all the modes, most of which carry little heat, the phonons' widths are on average 26.2% of their frequencies, and would be 4.5% without four-phonon scattering. Four-phonon collisions make 26% of the scattering of those that carry the heat.", "Half of the heat is carried by phonons below 51 cm⁻¹, and nine tenths below 101, in a spectrum that reaches 1880 and whose widest gap runs from 835 to 1505. Half is carried by free paths of over 6.5 nm, in modes that hold 2.9% of the heat capacity. Half is carried by phonons that are faster than 1.8 km/s, and half by those that live longer than 3.3 ps. These medians follow whichever modes still carry the heat, so more scattering can raise them.", "By frequency, in steps of 20 cm⁻¹ from zero, the shares of the heat are 18, 19, 27, 17, 8 and 6%, with 5% above 120. By branch, counted from the lowest at each wavevector, the first 6 carry 22, 31, 32, 2, 2 and 5%, and the other 15 together 6%.", "These are the 8 modes with the largest shares of the heat on this mesh of 1,694 wavevectors, each with its number of equivalent wavevectors, its frequency, speed and lifetime, and their joint share: branch 3 at q = (1/11, 0, 0), ×4, 18 cm⁻¹, 3.3 km/s, 42 ps, 5.1%; branch 2 at q = (1/11, 0, 1/7), ×8, 16 cm⁻¹, 2.0 km/s, 35 ps, 2.9%; branch 2 at q = (1/11, 1/11, 1/7), ×8, 19 cm⁻¹, 1.9 km/s, 42 ps, 2.9%; branch 3 at q = (0, 0, 1/7), ×2, 23 cm⁻¹, 3.6 km/s, 22 ps, 2.1%; branch 3 at q = (1/11, 1/11, 0), ×4, 24 cm⁻¹, 3.2 km/s, 17 ps, 1.8%; branch 1 at q = (1/11, 0, 0), ×4, 9 cm⁻¹, 1.8 km/s, 25 ps, 1.5%; branch 2 at q = (1/11, 0, 0), ×4, 9 cm⁻¹, 1.8 km/s, 25 ps, 1.5%; branch 2 at q = (1/11, 1/11, 0), ×4, 14 cm⁻¹, 1.9 km/s, 36 ps, 1.3%. The modes nearest Γ also stand for the longer waves that the mesh misses, so their shares, and those of the lowest frequencies, depend on the mesh. The four-phonon rates are sampled at random, so the lifetime and share of a mode that is scattered mostly that way can be far off.", "It would be 43% higher without four-phonon scattering, the same with one isotope of each element, and 1% lower by relaxation times, which treat every collision as resisting the flow. Tunnelling between modes gives 38% of it, or 0.72 W/(m K), which is left out of the shares of the heat above. Our own correction for the longest sound waves, which phono3py's mesh samples poorly, gives 5% of the conductivity. In grains of 100 nm, whose walls scatter every phonon, it is 1.70 W/(m K), or 90% as much. Of the heat in those grains, tunnelling aside, half is carried below 54 cm⁻¹ and nine tenths below 108, and the lowest three branches carry 82%. With the bulk crystal's tunnelling, the conductivity within such a grain is 2.00 W/(m K) along a, 2.00 along b and 1.09 along c. Tunnelling isn't calculated again for the mean values without four-phonon scattering, with one isotope of each element and in grains, but is held at 0.72 W/(m K).", "By the fitted force constants, the lowest optical mode at Γ is 96 cm⁻¹, moving the atoms mostly perpendicular to c, with 98% of its kinetic energy on K; and the lowest mode of the waves that double the cell, at q = (1/2, 0, 1/2), is 47 cm⁻¹, moving the atoms mostly perpendicular to c, with 70% of its kinetic energy on Pd and 28% on K.", "At 600 K its phonons are strongly damped. Heat then also shifts their frequencies, which is left out, and can change the value by a third or more. The widths and the four-phonon share may be too high, and the conductivity too low, since the crystal has stiff bonds, with phonons up to 1880 cm⁻¹, and where such bonds swing, as in a molecular ion, this method can overstate four-phonon scattering. Hydrogen's zero-point motion is large, and its effect on the force constants is left out. In our test, r²SCAN gave LiH 1.5 times its measured conductivity, and NaH 3 times a pressed pellet's.", "A separate calculation of its harmonic spectrum, by frozen waves, found no imaginary mode at its own wavevectors."]}, "run_times": {"this_property": ["Drawing of randomly displaced supercells: 1 s on 4 vCPUs (Intel Xeon).", "r²SCAN single point, 100 runs: from 9 s (21 atoms, 12 k-points) to 24 s (35 atoms, 12 k-points) on 4 vCPUs (AMD EPYC), summing to 26 min.", "r²SCAN single point, 2 runs (35 atoms, 16 k-points): 7 to 10 s each on 16 vCPUs (AMD EPYC).", "r²SCAN DFPT permittivity and Born charges with their ground state (7 atoms, 75 k-points, further k-points of its own for the field's response): 17 s on 4 vCPUs (AMD EPYC).", "phono3py and FourPhonon, phonon Boltzmann transport with three-phonon scattering and randomly sampled four-phonon processes, after a fit of force constants to given forces (7 atoms, 1,694 three-phonon q-points): 4.0 min on 16 vCPUs (AMD EPYC).", "Together these used 2.9 vCPU-hours."]}}